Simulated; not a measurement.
{"formula": "TiIr5Al4", "space_group": "P4/mmm", "property": "orbital make-up of the electronic states", "method": {"name": "r²SCAN, with Löwdin's projections of the states", "program": "our DFT code", "known_error": "In our tests on 61 crystals, our DFT code and VASP agreed within 0.05 eV on a centre and 1 point on a share nine times in ten, but another choice of orbitals often changes a share by 10 to 60% of itself, and typically moves a centre by 0.1 eV, or by 0.3 for an early metal's d and 0.7 for a metal's p."}, "notes": ["Our DFT code projects the states on free atoms' orbitals, made orthogonal by Löwdin's method, and our own script averages over energy, so counts and shares are approximate.", "A shell's centre is the mean energy of the middle 80% of its filled states, over all its element's atoms, and its marks are the means around their 10% and 90% points. Its count includes its share of the bonds, so a formally empty shell has one too.", "Energies are from the Fermi level, and states are counted down to −12 eV, or −17 for Ti 3d and Al 3p. A shell may have gaps between its marks, so its centre is a mean and needn't be a level. Weight in a distant band can pull a mark far out, and the centre too.", "Densities of states are of both spins, and are converged to about 5%, except beside narrow peaks and in dips. Those at the Fermi level are averaged over about 0.1 eV, so beside a steep edge they take in its tail.", "The rest of the states lies in shells that aren't named, such as most elements' outer s, or in no orbital, as between the atoms. Most metals' empty p shells aren't projected on, so their neighbours' counts and shares take in part of that weight.", "These states are calculated without spin–orbit coupling, which would split Ir 5d."], "values": {"filled_shells": {"Ti 3d": {"electrons_per_atom": 2.8, "centre_eV": -2.7, "lower_mark_eV": -5.1, "upper_mark_eV": -0.4}, "Ir 5d": {"electrons_per_atom": 8.1, "centre_eV": -3.73, "lower_mark_eV": -6.3, "upper_mark_eV": -1.8}, "Al 3p": {"electrons_per_atom": 2.2, "centre_eV": -5.31, "lower_mark_eV": -9.1, "upper_mark_eV": -1.8}}, "states_at_the_fermi_level_per_eV_per_atom": 0.22, "mean_states_per_eV_per_atom_in_ranges_from_the_fermi_level": {"−1.5 to 0 eV": 0.28, "−0.3 to 0 eV": 0.21, "0 to 0.3 eV": 0.28, "0 to 1.5 eV": 0.49}, "shares_at_the_fermi_level_percent": {"Ti 3d": 40, "Ir 5d": 40, "Al 3p": 10, "the rest": 10}, "states_at_the_fermi_level_per_eV_per_atom_of_its_element": {"Ti 3d": 0.87, "Ir 5d": 0.17, "Al 3p": 0.056}}, "structure": {"cell": {"a": 2.946, "c": 15.819}, "sites": [["Ti", "1a", 0, 0, 0], ["Ir", "1d", 0.5, 0.5, 0.5], ["Ir", "2h", 0.5, 0.5, 0.1123], ["Ir", "2h", 0.5, 0.5, 0.3086], ["Al", "2g", 0, 0, 0.2084], ["Al", "2g", 0, 0, 0.4033]], "relaxed_in": "r²SCAN", "starting_structure": "a calculated one from the Open Quantum Materials Database"}, "ground_state": {"method": "r²SCAN", "program": "our DFT code", "energy_above_hull_meV_per_atom": 15, "magnetic_order": "none"}, "notes_on_the_results": {"notes": ["Within 1.5 eV of the Fermi level the density of states, per eV and atom and averaged over about 0.1 eV, is highest (0.72) at +1.15 eV. Within 1.5 eV of the Fermi level it is lowest (0.20) at −0.10 eV."]}, "run_times": {"this_property": ["Our DFT code, r²SCAN single point with density of states (10 atoms, 432 k-points, 2,420-point k-mesh for the density of states): 17 s on 16 vCPUs (AMD EPYC)."]}}